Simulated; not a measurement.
{"title": "I* + H* → HI(g), at the two atoms of one dimer (Ge–I and Ge–H) on otherwise Cl-covered Ge(001)-2×1", "sort": "recombinative desorption", "process": "epitaxy on Ge from the vapour, or its doping, pretreatment or contamination", "equation": "I* + H* → HI(g)", "surface": "Cl-covered Ge(001)-2×1: rows of dimers, eight to a cell. Each dangling bond bears Cl, except at the reacting site. The site is the two atoms of one dimer (Ge and Ge), of which the first bears I and the second H. In the equation, * marks a group on the surface.", "series": [{"series": "recombinative desorption, as the reaction changes (crystal: Ge; face: (001)-2×1; cover of the other sites: Cl; site: the two atoms of one dimer)", "what_changes": "the reaction", "here": "I* + H* → HI(g), at the two atoms of one dimer (Ge–I and Ge–H)"}, {"series": "recombinative desorption, as the crystal changes (reaction: I* + H* → HI(g); face: (001)-2×1; cover of the other sites: Cl; site: the two atoms of one dimer)", "what_changes": "the crystal", "here": "Ge, at the two atoms of one dimer (Ge–I and Ge–H)"}, {"series": "recombinative desorption, as the cover of the other sites changes (reaction: I* + H* → HI(g); crystal: Ge; face: (001)-2×1; at the two atoms of one dimer (Ge–I and Ge–H))", "what_changes": "the cover of the other sites", "here": "Cl"}, {"series": "recombinative desorption, as the site's atoms change (reaction: I* + H* → HI(g); crystal: Ge; face: (001)-2×1; cover of the other sites: Cl; site: the two atoms of one dimer)", "what_changes": "the site's atoms", "here": "at the two atoms of one dimer (Ge–I and Ge–H)"}], "method": {"slab": "The slab has 7 atomic layers, and was built at the bulk's r²SCAN+rVV10 lattice constants. Its lowest two layers are held, as is the underside's ending of H. The top's reconstruction and cover were chosen, and weren't tested against others. For this record DFT relaxed all but the 64 held atoms of the slab's 160 (Ge₁₁₂H₃₃ICl₁₄), in a periodic cell of 16.00 by 16.00 Å at 90° (2.56 nm²) that is 25 Å high.", "dft": "Plane-wave PAW DFT in our DFT code, with a cutoff of 510 eV (around which the plane waves fade out), the single k-point (0.25, 0.25), Gaussian smearing of 0.02 eV and a dipole correction. Each gas is one molecule in a box, at the same cutoff. Structures were converged on r²SCAN+rVV10's own forces, to 0.03 eV/Å unless a doubt says otherwise, by our optimiser, in which a learned potential only chooses the next point. Each energy is then a single point with a search for lower electronic states, magnetic ones included. The values in HSE06-D3(BJ), rev-vdW-DF2 and RPBE are such single points on r²SCAN+rVV10's structures, and not those methods' own minima or saddles. RPBE has no dispersion term, so can put a state that dispersion binds, as it does a large adsorbed molecule, far too high.", "search": "Paths were searched with the potential PET-MAD (PET-MAD-S 1.6, learned from r²SCAN without spin), with D3(BJ) added. From 3 choices of reacting atoms it relaxed 189 poses with the bonds half made, tried to climb from 3 of them to saddles, and drove the bonds from 20 other starts, and found 21 paths, repeats included. 2 of the lowest paths were then tried in DFT. The record gives one that runs downhill from the gas if there is one, and otherwise the lowest, preferring those without side reactions. Each saddle has a negative curvature in DFT, and was followed down on both sides. A lower path, or another reaction altogether, may exist.", "clusters": "A value “on a cluster” is the slab's in HSE06-D3(BJ), plus the named method's less HSE06-D3(BJ)'s on H13Ge9I, which is cut from each structure around the reacting atoms, with H on its 12 cut bonds. A gas is its own cluster. Those runs are our DFT code's, all-electron and scalar-relativistic, with the functionals in x2c-TZVPPall with added diffuse functions, and with no counterpoise correction. Whatever the cluster leaves out, such as most of a molecule's binding by dispersion, stays the hybrid's. As a test of the cut, the change from r²SCAN+rVV10 to HSE06-D3(BJ) in the reaction energy differs by 0.04 eV between cluster and slab, or 2% of that value.", "zero_point_terms": "They are harmonic, from the vibrations of 8 atoms at and around the reacting bonds, with all the others held. Each is for r²SCAN+rVV10's own states, and needn't suit a method whose value is between others.", "warnings": "The optimiser's points go through the program's interface for dynamics, which can warn of a trajectory's energy whenever the search jumps to an unrelated structure. A real change of electronic state at a given structure shows against its single point, and is then listed as a doubt."}, "known_errors": ["This sort of step missed our check against measurements. Against 6 measured barriers to the desorption of H₂ from Si, Ge and diamond, and of HCl and HBr from Ge, with zero-point terms added and the lowest of our mechanisms for each, r²SCAN+rVV10 was off by 0.33 eV on average (15% of their mean size), and too high in 4. On the same structures the error was 0.34 eV (15%) in HSE06-D3(BJ), 0.43 eV (19%) in rev-vdW-DF2, 0.49 eV (21%) in RPBE. Of 8 differences over 0.3 eV between those cases, r²SCAN+rVV10 had the right sign in 8, and was off by 0.63 eV (39%) on average. Most of the references rest on desorption peaks with an assumed prefactor, and are uncertain by about 15%. The largest misses, on diamond, are each for one mechanism. ", "In 94 random steps of this kind, a second search with two to four times the tries found a path more than 0.1 eV lower, or one with no barrier, in 6, where barriers averaged 1.0 eV. Six slower ones hadn't ended, and neither search can find a mechanism that wasn't among its routes.", "On our structures, mostly of non-metals, VASP's single points repeated 133 of r²SCAN+rVV10's barriers to 0.008 eV on average (1% of their mean size), and 159 reaction energies to 0.012 eV (1%). A finer k-mesh moved such values by under 0.01 eV on average (under 1%), and by 0.17 eV at most.", "Energies are electronic ones, extrapolated to no smearing, with no zero-point, thermal or entropy terms and no spin–orbit coupling. They hold for this slab and coverage, and the slab's size wasn't varied for this case."], "doubts": ["Some of these results are doubtful; see the notes after them."], "reacting_bonds": {"site_and_mechanism": "the two groups join and leave", "bonds_to_form": ["I159–H160"], "bonds_to_break": ["Ge12–H160"], "pairs_that_the_search_drew_together": ["Ge12–I159"], "bonds_free_to_break_or_stay": ["Ge11–I159"]}, "outcome": "One saddle was found on the path. The path's largest rise is from the surface before the step to the products apart.", "values": [{"quantity": "barrier, for a part of the step", "definition": "The energy of the saddle less that of the surface before the step.", "eV": {"r²SCAN+rVV10": 1.55, "HSE06-D3(BJ)": 1.52, "rev-vdW-DF2": 1.19, "RPBE": 1.23, "ωB97M-V on a cluster": 1.69}, "agreement": "The slab's 3 methods with dispersion span 0.36 eV, or 23% of r²SCAN+rVV10's value.", "zero_point_term_to_add_eV": {"r²SCAN+rVV10": -0.07}}, {"quantity": "reverse barrier, for a part of the step", "definition": "The energy of the saddle less that of the path's end.", "eV": {"r²SCAN+rVV10": 0.22, "HSE06-D3(BJ)": 0.21, "rev-vdW-DF2": 0.26, "RPBE": 0.2, "ωB97M-V on a cluster": 0.32}, "agreement": "The slab's 3 methods with dispersion span 0.05 eV, or 23% of r²SCAN+rVV10's value.", "zero_point_term_to_add_eV": {"r²SCAN+rVV10": -0.01}}, {"quantity": "largest rise", "definition": "Each method's own largest rise from one state to a later one, between the reactants and the products, among the states that it calculated. In r²SCAN+rVV10 it's from the surface before the step to the products apart.", "eV": {"r²SCAN+rVV10": 2.29, "HSE06-D3(BJ)": 2.36, "rev-vdW-DF2": 1.83, "RPBE": 1.36, "ωB97M-V on a cluster": 2.35}, "agreement": "The slab's 3 methods with dispersion span 0.53 eV, or 23% of r²SCAN+rVV10's value.", "zero_point_term_to_add_eV": {"r²SCAN+rVV10": -0.09}}, {"quantity": "reaction energy", "definition": "The energy of the products apart less that of the surface before the step. It's negative where the step releases energy. The surface after is the lowest of 3 relaxed forms.", "eV": {"r²SCAN+rVV10": 2.29, "HSE06-D3(BJ)": 2.36, "rev-vdW-DF2": 1.83, "RPBE": 1.36, "ωB97M-V on a cluster": 2.35}, "agreement": "The slab's 3 methods with dispersion agree on the sign, and span 0.53 eV, or 23% of r²SCAN+rVV10's value. RPBE, without dispersion, has the same sign as r²SCAN+rVV10.", "zero_point_term_to_add_eV": {"r²SCAN+rVV10": -0.09}}, {"quantity": "reaction energy before anything leaves", "definition": "The energy of the path's end less that of the surface before the step.", "eV": null, "withheld_because": ["At the path's end what is to leave hasn't yet parted from its centre, so that state isn't the product."]}, {"quantity": "desorption energy of what leaves", "definition": "The energy of the products apart less that of the path's end. It includes the surface's relaxation afterwards, and no barrier to it was searched for.", "eV": null, "withheld_because": ["At the path's end what is to leave hasn't yet parted from its centre, so that state isn't the product."]}], "notes": ["Where two minima follow each other on the path, the saddle between them wasn't located. They can differ in conformation or in bonding.", "No rate is given, since the barrier or the vibrations that were calculated don't support one."], "states": {"about": "All of these are r²SCAN+rVV10's, unless a key names another method. An atom's number is its place in the cell, and a bonded neighbour is any atom within about 1.3 times the sum of the covalent radii, which at a saddle can be a mere contact. Energies count from the surface before the step, with any arriving gas far away. An imaginary wavenumber is from DFT's curvature along a direction that the optimiser's model gave, so its size is a lower limit. Stiff vibrations are the harmonic ones above 1300 cm⁻¹, of the atoms around the reacting bonds alone. Bader's charges are left out where their basins were doubtful, and on a slab with covalent bonds between like atoms, where their signs can mislead. Löwdin's are on another scale, and are too positive by the electrons that their orbitals miss, as their mean shows. A slab's gap and edges are those of the whole thin slab at its k-points, surface states and underside included, so they aren't the material's own. Those points omit Γ, so they can overstate even the slab's gap, and serve only to compare states. Where a molecule has no bound empty level, its LUMO is a state of its box. The dipole is the whole cell's, and is positive where its positive end is on top.", "in_order": [{"state": "the surface before the step", "is": "a minimum", "energy_eV": 0.0, "lengths_Å": {"I159–H160": 3.99, "Ge12–H160": 1.53, "Ge12–I159": 4.1, "Ge11–I159": 2.52}, "stiff_vibrations_per_cm": [2104], "bonded_neighbours_Å": {"Ge11": "Ge23 2.45, Ge27 2.45, Ge12 2.50, I159 2.52", "Ge12": "H160 1.53, Ge28 2.44, Ge24 2.44, Ge11 2.50", "I159": "Ge11 2.52", "H160": "Ge12 1.53"}, "loewdin_charges_e": {"Ge11": 0.14, "Ge12": 0.13, "I159": -0.03, "H160": 0.03, "mean of all atoms": 0.03}, "gap_eV": {"r²SCAN+rVV10": 1.74, "HSE06-D3(BJ)": 2.15}, "band_edges_from_the_vacuum_eV": {"r²SCAN+rVV10": {"highest_filled": -6.48, "lowest_empty": -4.74}, "HSE06-D3(BJ)": {"highest_filled": -6.74, "lowest_empty": -4.59}}, "dipole_e_Å": -1.88}, {"state": "the path's start", "is": "a minimum", "energy_eV": 0.0, "lengths_Å": {"I159–H160": 4.0, "Ge12–H160": 1.53, "Ge12–I159": 4.1, "Ge11–I159": 2.52}}, {"state": "the saddle", "is": "a saddle", "energy_eV": 1.55, "lengths_Å": {"I159–H160": 1.68, "Ge12–H160": 2.49, "Ge12–I159": 3.77, "Ge11–I159": 2.8}, "angles_deg": {"Ge12–H160–I159": 128, "Ge11–I159–H160": 74}, "imaginary_wavenumber_per_cm": 85, "stiff_vibrations_per_cm": [1733], "bonded_neighbours_Å": {"Ge11": "Ge23 2.44, Ge27 2.44, Ge12 2.56, I159 2.80", "Ge12": "Ge28 2.52, Ge24 2.52, Ge11 2.56", "I159": "H160 1.68, Ge11 2.80", "H160": "I159 1.68"}, "loewdin_charges_e": {"Ge11": 0.13, "Ge12": -0.07, "I159": 0.3, "H160": 0.1, "mean of all atoms": 0.03}, "gap_eV": {"r²SCAN+rVV10": 1.65, "HSE06-D3(BJ)": 2.05}, "dipole_e_Å": -1.57}, {"state": "intermediate 1", "is": "a minimum", "energy_eV": 1.49, "lengths_Å": {"I159–H160": 1.63, "Ge12–H160": 3.4, "Ge12–I159": 4.21, "Ge11–I159": 2.86}}, {"state": "the path's end", "is": "a minimum", "energy_eV": 1.33, "lengths_Å": {"I159–H160": 1.75, "Ge12–H160": 4.49, "Ge12–I159": 4.21, "Ge11–I159": 2.75}, "bonded_neighbours_Å": {"Ge11": "Ge27 2.46, Ge23 2.46, Ge12 2.58, I159 2.75", "Ge12": "Ge28 2.53, Ge24 2.53, Ge11 2.58", "I159": "H160 1.75, Ge11 2.75", "H160": "I159 1.75"}, "loewdin_charges_e": {"Ge11": 0.12, "Ge12": -0.01, "I159": 0.23, "H160": 0.12, "mean of all atoms": 0.03}, "gap_eV": {"r²SCAN+rVV10": 1.68, "HSE06-D3(BJ)": 2.08}, "dipole_e_Å": -1.59}, {"state": "the surface after the step", "is": "a minimum", "bonded_neighbours_Å": {"Ge11": "Ge12 2.53, Ge23 2.53, Ge27 2.53", "Ge12": "Ge28 2.44, Ge24 2.44, Ge11 2.53"}, "loewdin_charges_e": {"Ge11": 0.01, "Ge12": 0.26, "mean of all atoms": 0.03}, "gap_eV": {"r²SCAN+rVV10": 1.1, "HSE06-D3(BJ)": 1.51}, "band_edges_from_the_vacuum_eV": {"r²SCAN+rVV10": {"highest_filled": -6.46, "lowest_empty": -5.36}, "HSE06-D3(BJ)": {"highest_filled": -6.7, "lowest_empty": -5.19}}, "dipole_e_Å": -1.9}, {"state": "the leaving gas", "is": "a molecule of HI", "lengths_Å": {"I159–H160": 1.61}, "stiff_vibrations_per_cm": [2322], "bonded_neighbours_Å": {"I159": "H160 1.61", "H160": "I159 1.61"}, "loewdin_charges_e": {"I159": -0.04, "H160": 0.11, "mean of all atoms": 0.04}, "homo_lumo_gap_eV": {"r²SCAN+rVV10": 5.62, "HSE06-D3(BJ)": 6.19}}]}, "structures": {"about": "Positions in Å of the reacting groups and the atoms that hold them, with the vacuum along +z. The slab is periodic in its plane, so two bonded atoms may be printed a cell apart. The minima and saddles are r²SCAN+rVV10's.", "the path's start": "Ge11 8.78 8.00 15.36; Ge12 11.28 8.00 15.38; Ge23 8.10 6.01 14.09; Ge24 11.90 6.03 14.08; Ge27 8.10 9.99 14.09; Ge28 11.90 9.97 14.08; I159 7.92 8.00 17.72; H160 11.81 8.00 16.81", "the saddle": "Ge11 8.93 8.00 15.14; Ge12 11.41 8.00 15.78; Ge23 8.07 5.99 14.06; Ge24 11.90 6.15 14.14; Ge27 8.07 10.01 14.06; Ge28 11.90 9.85 14.14; I159 8.27 8.00 17.86; H160 9.95 8.00 17.79", "the path's end": "Ge11 9.01 8.01 15.23; Ge12 11.52 8.00 15.85; Ge23 8.10 6.03 14.07; Ge24 11.89 6.17 14.14; Ge27 8.11 9.95 14.02; Ge28 11.90 9.82 14.13; I159 7.71 8.26 17.64; H160 7.85 10.00 17.51"}, "notes_on_the_results": {"doubts": ["Ge11–I159 is still whole at the path's end. No saddle was sought for its breaking, so the saddles given are those of other parts of the step."]}, "run_times": ["relaxations with the learned potential PET-MAD and D3(BJ) (160 atoms): 31 s on 8 vCPUs (AMD EPYC).", "search for the step's paths with the learned potential PET-MAD and D3(BJ) (160 atoms): 1,483 s on 16 vCPUs (Intel Xeon).", "r²SCAN+rVV10 relaxation in our DFT code, with the learned potential PET-MAD choosing the steps, 4 runs (158 to 160 atoms): 136 to 510 s each on 16 vCPUs (AMD EPYC, Intel Xeon).", "r²SCAN+rVV10 single point in our DFT code, with a search for lower electronic states, 9 runs (158 to 160 atoms): 269 to 5,691 s each on 16 vCPUs (AMD EPYC, AMD EPYC 9755, Intel Xeon, Intel Xeon 6975P-C, Intel Xeon Platinum 8259CL, Intel Xeon Platinum 8488C).", "r²SCAN+rVV10 search for saddles and their ends in our DFT code, with the learned potential PET-MAD choosing the steps (160 atoms): 10,871 s on 16 vCPUs (Intel Xeon).", "r²SCAN+rVV10 relaxation of a molecule in our DFT code, with the learned potential PET-MAD choosing the steps (2 atoms): 21 s on 8 vCPUs (Intel Xeon).", "r²SCAN+rVV10 single point of a molecule in our DFT code, with a search for lower electronic states (2 atoms): 25 s on 8 vCPUs (AMD EPYC 9755).", "rev-vdW-DF2 single point of a molecule in our DFT code, with a search for lower electronic states (2 atoms): 13 s on 8 vCPUs (AMD EPYC 9755).", "RPBE single point of a molecule in our DFT code, with a search for lower electronic states (2 atoms): 8 s on 8 vCPUs (Intel Xeon).", "HSE06-D3(BJ) single point of a molecule in our DFT code, with a search for lower electronic states (2 atoms): 16 s on 8 vCPUs (Intel Xeon).", "rev-vdW-DF2 single point in our DFT code, with a search for lower electronic states (160 atoms): 377 s on 16 vCPUs (AMD EPYC).", "RPBE single point in our DFT code, with a search for lower electronic states (160 atoms): 568 s on 16 vCPUs (Intel Xeon).", "HSE06-D3(BJ) single point in our DFT code, with a search for lower electronic states (160 atoms): 45 s on one H100.", "rev-vdW-DF2 single points on 3 structures in our DFT code, with a search for lower electronic states (160 atoms): 1,279 s on 16 vCPUs (Intel Xeon).", "RPBE single points on 3 structures in our DFT code, with a search for lower electronic states (160 atoms): 953 s on 16 vCPUs (Intel Xeon Platinum 8488C).", "HSE06-D3(BJ) single points on 3 structures in our DFT code, with a search for lower electronic states (160 atoms): 142 s on one H100.", "r²SCAN+rVV10 force constants by finite differences in our DFT code, 4 runs (158 to 160 atoms): 981 to 4,196 s each on 16 vCPUs (AMD EPYC, Intel Xeon).", "r²SCAN+rVV10 force constants by finite differences in our DFT code (2 atoms): 34 s on 8 vCPUs (Intel Xeon).", "single points of a molecule or a capped cluster in HSE06-D3(BJ), ωB97M-V, r²SCAN+rVV10, in a triple-zeta basis, in our DFT code, 3 runs (23 atoms): 35 to 88 s each on 16 vCPUs (Intel Xeon, Intel Xeon 6975P-C).", "single points of a molecule or a capped cluster in HSE06-D3(BJ), ωB97M-V, r²SCAN+rVV10, in a triple-zeta basis, in our DFT code, 2 runs (2 to 21 atoms): 4 to 59 s each on 8 vCPUs (AMD EPYC, AMD EPYC 9755)."]}